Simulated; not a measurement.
{"formula": "Pd3Zn2Al", "space_group": "P-3m1", "property": "core-level shift in X-ray photoemission", "of": {"line": "Al 2p", "reference": "aluminium, in space group 225"}, "method": {"name": "r²SCAN without spin–orbit coupling, with a core electron lifted to the Fermi level on one atom in a supercell of 48 atoms, and the valence electrons relaxed (ΔSCF). Our own script subtracts the reference crystal's result", "program": "VASP 6.6.1", "known_error": "In our tests on 43 lines of metals it missed the measured shifts by 0.3 eV on average, and Pd's and Pt's in intermetallics were about 0.6 too high."}, "notes": ["A positive shift is a higher binding energy than the reference's. The initial-state part is from the level's depth in the ground state, and the screening part is positive where the hole is screened less well than in the reference. Satellites, vibrations and surfaces are left out.", "The level's depth is from the crystal's own cell, and the screening part from two runs of the supercell with the same settings, with the hole and without. There the hole's atom is a species of its own, and the others may have softer PAW files.", "The reference was calculated at its measured structure."], "structure": {"cell": {"a": 4.293, "c": 5.266}, "sites": [["Pd", "1a", 0, 0, 0], ["Pd", "2d", "1/3", "2/3", 0.3412], ["Zn", "2d", "1/3", "2/3", 0.8397], ["Al", "1b", 0, 0, 0.5]], "relaxed_in": "r²SCAN", "starting_structure": "a calculated one from the Alexandria database"}, "values": {"binding_energy_from_the_fermi_level_eV": 72.87, "binding_energy_shift_eV": 0.17, "initial_state_part_eV": -0.08, "screening_part_eV": 0.25, "counted_from": "the Fermi level", "reference_counted_from": "the Fermi level"}, "ground_state": {"method": "r²SCAN", "program": "our DFT code", "energy_above_hull_meV_per_atom": 13, "magnetic_order": "none"}, "run_times": {"this_property": ["VASP, r²SCAN ground state with its core levels, 2 runs: 12 s (1 atom, 23×23×23 k-mesh) and 74 s (6 atoms, 1,152 k-points) on 16 vCPUs (AMD EPYC).", "VASP, r²SCAN ΔSCF core-level binding energy from a ground state and a core-hole run, 2 runs: 77 s (27 atoms, 4×4×4 k-mesh) and 6.7 min (48 atoms, 36 k-points) on 16 vCPUs (AMD EPYC).", "Together these used 2.5 vCPU-hours.", "Its runs, timed or not, include those on its reference."]}}